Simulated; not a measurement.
{"formula": "BaRu2Si2", "space_group": "I4/mmm", "property": "orbital make-up of the electronic states", "method": {"name": "r²SCAN, with Löwdin's projections of the states", "program": "our DFT code", "known_error": "In our tests on 61 crystals, our DFT code and VASP agreed within 0.05 eV on a centre and 1 point on a share nine times in ten, but another choice of orbitals often changes a share by 10 to 60% of itself, and typically moves a centre by 0.1 eV, or by 0.3 for an early metal's d and 0.7 for a metal's p."}, "notes": ["Our DFT code projects the states on free atoms' orbitals, made orthogonal by Löwdin's method, and our own script averages over energy, so counts and shares are approximate.", "A shell's centre is the mean energy of the middle 80% of its filled states, over all its element's atoms, and its marks are the means around their 10% and 90% points. Its count includes its share of the bonds, so a formally empty shell has one too.", "Energies are from the Fermi level, and states are counted down to −12 eV, or −17 for Ba 5p and Si 3p. A shell may have gaps between its marks, so its centre is a mean and needn't be a level. Weight in a distant band can pull a mark far out, and the centre too.", "Densities of states are of both spins, and are converged to about 5%, except beside narrow peaks and in dips. Those at the Fermi level are averaged over about 0.1 eV, so beside a steep edge they take in its tail.", "The rest of the states lies in shells that aren't named, such as most elements' outer s, or in no orbital, as between the atoms. Most metals' empty p shells aren't projected on, so their neighbours' counts and shares take in part of that weight.", "The empty d shell of Ba is projected on for the shares, and not for the counts.", "The d shell of Ba is wide enough to take in part of the neighbours' states, so its weight at the Fermi level can be too high.", "These states are calculated without spin–orbit coupling, which would split Ba 5p."], "structure": {"cell": {"a": 4.281, "c": 11.293}, "sites": [["Ba", "2a", 0, 0, 0], ["Ru", "4d", 0, 0.5, 0.25], ["Si", "4e", 0, 0, 0.335]], "relaxed_in": "r²SCAN", "starting_structure": "a calculated one, made by putting other elements into a structure from the Materials Project or the Crystallography Open Database and relaxing it with the learned potential PET-OMat"}, "values": {"filled_shells": {"Ba 5p": {"electrons_per_atom": 6.0, "centre_eV": -13.27, "lower_mark_eV": -13.5, "upper_mark_eV": -12.4}, "Ru 4d": {"electrons_per_atom": 7.7, "centre_eV": -2.38, "lower_mark_eV": -4.9, "upper_mark_eV": -0.8}, "Si 3p": {"electrons_per_atom": 2.8, "centre_eV": -3.06, "lower_mark_eV": -5.0, "upper_mark_eV": -1.1}}, "states_at_the_fermi_level_per_eV_per_atom": 0.33, "mean_states_per_eV_per_atom_in_ranges_from_the_fermi_level": {"−1.5 to 0 eV": 0.8, "−0.3 to 0 eV": 0.3, "0 to 0.3 eV": 0.46, "0 to 1.5 eV": 0.35}, "shares_at_the_fermi_level_percent": {"Ru 4d": 50, "Si 3p": 23, "Ba 5d": 19, "the rest": 7}, "states_at_the_fermi_level_per_eV_per_atom_of_its_element": {"Ba 5d": 0.31, "Ru 4d": 0.41, "Si 3p": 0.19}}, "ground_state": {"method": "r²SCAN", "program": "our DFT code", "energy_above_hull_meV_per_atom": 33, "magnetic_order": "none"}, "notes_on_the_results": {"notes": ["Within 1.5 eV of the Fermi level the density of states, per eV and atom and averaged over about 0.1 eV, is highest (1.40) at the lower end of that range. Within 1.5 eV of the Fermi level it is lowest (0.23) at +0.75 eV.", "The remaining notes are on the crystal's structure and ground state.", "The crystal lies 33 meV per atom above another structure of this formula, one built by analogy with a form of BaRu₂Ge₂, in space group Fddd."]}, "run_times": {"this_property": ["Our DFT code, r²SCAN single point with density of states, 2 runs (5 atoms, 9×9×9 k-mesh, 16×16×16 k-mesh for the density of states): 42 to 43 s each on 4 vCPUs (Intel Xeon).", "Of these, the runs added for the analysis of the shells (methods run: r²SCAN) used 2.8 vCPU-minutes.", "Of these, the runs added for the analysis of the Fermi level (methods run: r²SCAN) used 2.9 vCPU-minutes.", "A calculation may also rest on runs that weren't added for it."]}}